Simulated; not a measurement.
{"formula": "Sr2YTaO6", "space_group": "P2_1/c", "property": "surface energy and band edges", "of": {"face": "(0 0 1)", "terminations": ["2 O, with YTa at 0.35 Å beneath it as cut", "O, with 2 Sr at 0.13 Å beneath it as cut"]}, "method": {"name": "r²SCAN on a slab, with HSE06 for the band edges that are marked so", "program": "dft", "known_error": "In our tests on ten faces, ionisation energies were on average 0.4 eV off in HSE06 and 0.8 in r²SCAN, and up to 1.1 and 1.7 too low (MgO), and seven faces' affinities 0.3 and 0.4 eV off on average, and up to 0.9 and 1.2; the surface energy is untested."}, "notes": ["The band edges are the crystal's own, and leave out the face's states in the gap, which either side may hold.", "The cut breaks 17.6 Sr–O (2.54 to 2.92 Å), 2.9 Ta–O (2.00 Å) and 2.9 Y–O (2.24 Å) bonds per nm², for the two new faces together.", "The slab's two sides differ, so its energy and stress are their means, and any pair of numbers is in the order of the terminations.", "The slab is bare and stoichiometric. A learned potential (PET-OMat) chose its cut and starting positions, from which r²SCAN relaxed it, with its middle held. A reconstruction may have been missed.", "The values leave out spin–orbit coupling.", "The remaining notes are on the crystal's structure and ground state.", "In a wide-gap oxide of Ti, V, Nb, Ta, Mo or W, the gap in r²SCAN is typically 0 to 15% below the measured edge of absorption, by our tests."], "values": {"mean_surface_energy_J_per_m2": 1.2, "ionisation_energy_eV": [5.92, 4.52], "electron_affinity_eV": [1.49, 0.09], "ionisation_energy_hse06_eV": [6.59, 5.24], "electron_affinity_hse06_eV": [1.1, -0.26], "filled_surface_states_above_valence_top_eV": 0.81, "mean_tensile_surface_stress_averaged_over_directions_N_per_m": 0.9, "outer_atoms_move_out_from_slab_middle_A": [{"O": {"least": -0.25, "greatest": 0.01}}, {"O": -0.03}]}, "structure": {"cell": {"a": 5.808, "b": 5.883, "c": 10.069, "beta": 125.03}, "sites": [["Sr", "4e", 0.258, 0.0362, 0.7497], ["Y", "2a", 0, 0, 0], ["Ta", "2d", 0.5, 0, 0.5], ["O", "4e", 0.1848, 0.0237, 0.2655], ["O", "4e", 0.2678, 0.6973, 0.041], ["O", "4e", 0.3502, 0.226, 0.0447]], "relaxed_in": "r²SCAN", "starting_structure": "a measured one from the Crystallography Open Database", "slab": {"atoms": 60, "thickness_A": 24.7, "surface_cell": {"a": 5.81, "b": 5.88, "gamma": 90.0}}}, "ground_state": {"method": "r²SCAN", "program": "dft", "energy_above_hull_meV_per_atom": 0, "magnetic_order": "none"}, "notes_on_the_results": {"notes": ["The slab's lowest empty level lies 0.6 eV below the crystal's conduction band. It isn't counted as a state of the face, since it is bound by under 0.7 eV, if at all, and so probably spreads into the vacuum."]}, "run_times": {"this_property": ["The learned potential PET-OMat, first guess at the structure, which DFT may not use (20 atoms): 11 s on 4 vCPUs (AMD EPYC).", "The learned potential PET-OMat, screening and relaxations of candidate slabs, 3 runs (at most 128 atoms): from 98 s (1 face) to 13 min (14 faces) on 16 vCPUs, summing to 16 min.", "r²SCAN single point, 8 runs (cell with vacuum): from 20 s (40 atoms, 9 k-points) to 47 s (60 atoms, 16 k-points) on 16 vCPUs, summing to 4.6 min.", "r²SCAN single point, 5 runs: from 10 s (20 atoms, 60 k-points) to 47 s (40 atoms, 6 k-points, cell with vacuum) on 4 vCPUs, summing to 2.5 min.", "r²SCAN relaxation in a fixed cell (40 atoms, 9 k-points, cell with vacuum, 7 steps): 63 s on 4 vCPUs (Intel Xeon 6975P-C).", "r²SCAN relaxation in a fixed cell, 5 runs (cell with vacuum): from 26 s (40 atoms, 6 k-points, 6 steps) to 66 s (60 atoms, 9 k-points, 9 steps) on 16 vCPUs (AMD EPYC), summing to 3.6 min.", "r²SCAN single point with band energies, 3 runs (60 atoms, cell with vacuum): from 78 s (12 k-points, bands at 22 k-points) to 2.1 min (12 k-points, bands at 29 k-points) on 16 vCPUs (AMD EPYC), summing to 5.3 min.", "r²SCAN single point with band energies, 2 runs (20 atoms, 24 k-points, bands at 1 k-point): 10 s each on 4 vCPUs (AMD EPYC).", "HSE06 single point with band energies (20 atoms, 24 k-points, bands at 4 k-points): 26 s on 16 vCPUs (AMD EPYC).", "HSE06 single point, 3 runs (40 atoms, cell with vacuum): from 11 min (6 k-points) to 12 min (9 k-points) on 16 vCPUs (AMD EPYC), summing to 34 min.", "Together these used 17 vCPU-hours.", "These runs were for 3 cuts of its faces together."]}}